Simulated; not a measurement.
{"subject": "A step of wet etching: the Si–Ge bond of SiH₂(GeH₃)–GeH₃, attacked in water by water, with 3 further water molecules", "context": "The cluster is a free molecule that stands for one site of SiGe, with no lattice to hold it. The etchant is met in rinses and every aqueous bath. Clusters and etchants are crossed systematically, so this needn't be a workable etch, and one step's rate isn't a film's etch rate.", "cluster_smiles": "[GeH3][SiH2:1][GeH3:2]", "etchant_smiles": "[OH2:3]", "numbered_atoms": "1 is the centre, 2 leaves it, and 3 or an atom like it attacks. Protons on N, O, S and halogens are free to move, so the names are of the starting forms.", "total_charge": 0, "method": {"search": "A learned potential (OrbMol-v2), with a correction for the solvent that we fitted to DFT, searched at random for the complexes, intermediates and saddles, with protons passing directly or by way of the other molecules. It kept only paths on which the named etchant breaks the named bond, though a water may bind the centre too, and which leave the cluster's other bonds whole. So an attack by another of the molecules, on another bond or on a capping group may be faster. Most of that search ran on a quicker network that we taught to copy the potential, which then refined the lowest. All structures are closed shells, so no path by way of radicals, or of the solid's own electrons and holes, was searched.", "structures_and_vibrations": "B3LYP-D4 in PySCF, in a C-PCM continuum of water with SMD's radii (but at least 2 Å for metals), then converged the lowest candidates, followed each saddle downhill to both its ends by relaxations in short steps, and gave the vibrations, by differences of its forces. Its basis is def2-SVP on H to F, and def2-TZVP on heavier atoms without the main groups' f functions, with diffuse functions on N, chalcogens and halogens. Every structure, vibration and energy here is from DFT or beyond. ", "energies": "Final energies are single points by PySCF, in the def2-TZVPD basis with density fitting, in SMD's continuum of water at 25 °C, with SMD18's radii for Br and I and at least 2 Å for each metal. Elements past Kr have def2's scalar-relativistic core potentials, and there is no other relativity, no spin–orbit coupling and no counterpoise correction. The second continuum is C-PCM, with 1.2 times the van der Waals radii (1.32 Å for H, and at least 2.4 Å for metals) and no surface tensions. The values in a vacuum are on the same structures. There most ions with two or more negative charges don't bind their last electrons, which only the basis holds in. CCSD(T) is a composite estimate of its basis limit in a vacuum, with ωB97M-V's solvation energy added: Hartree–Fock in quadruple zeta, MP2's correlation extrapolated from triple and quadruple zeta (both by PySCF), and Psi4's DLPNO-CCSD(T) less its local MP2 in triple zeta, with its normal cut-offs, but for a tight one on pairs and looser ones on triples. The bases are jun-cc-pV(n+d)Z for H, B to F and Al to Cl, cc-pwCVnZ for the d block, and aug-cc-pwCVnZ less its highest diffuse shell for the heavier p block, with core potentials from Cu on. The d block's outer cores and the heavier p block's d shells are correlated, and other cores are frozen. On 14 small reactions of ours, the local approximation was 0.014 eV (0.6% of their mean size) from canonical CCSD(T) on average, and at most 0.04 eV (3%), and bound every complex a little too weakly.", "charges_and_bond_orders": "Charges, Wiberg's bond orders (both in intrinsic atomic orbitals) and frontier levels are ωB97M-V's in SMD. Atoms are numbered by their lines in that point's own structure, and angles are in degrees.", "free_energies": "A free energy adds to each method's energy the zero-point and thermal terms of a rigid rotor and harmonic oscillator, with Grimme's free-rotor entropy for soft modes, at 1 mol/L. Each state is the lowest arrangement that was found for it, with no symmetry number or entropy of conformers, so values are for one bond. Changes of conformer and of hydrogen bonds, the moves of protons away from an intermediate's centre or within the reactants' and products' complexes, and a metal's uptake of water are all taken to be fast.", "barriers_and_rates": "The barrier is the largest rise in free energy along the path, from the separate reactants, their complex, or any intermediate that is reached before that rise's top. B3LYP-D4, with estimated thermal terms, judges which minima off the path are so reached. But where such a minimum seemed deep enough to raise the barrier, and its way in lay within about 30 kJ/mol of that top, ωB97M-V at 25 °C settles it for all methods. Every method's barrier is along the path that is lowest by ωB97M-V, which needn't be its own lowest. Rates are Eyring's, with no tunnelling or recrossing. The continuum is that of pure water at 25 °C at every temperature, which is a rough stand-in for a hot or concentrated bath, and its own entropy is counted in the energy. Bringing molecules together costs a gas's entropy here, so a barrier from the separate reactants probably grows too fast with temperature, by roughly 15 kJ/mol in 100 K, and these rates give no reliable activation energy."}, "known_errors": "These calculations missed their check against measurements, in every method. On 31 measured rates of molecules in water, ωB97M-V's barriers are 13 kJ/mol (17%) off on average, which is over a hundredfold in rate. It orders 49 of 53 clearly different pairs of molecules' rates rightly, but its differences are about as far off as the measured ones are large. Against 19 etch rates of Si, Ge and their compounds, each taken as one site's barrier, it's 27 kJ/mol (30%) off, and orders only 16 of 21 clear pairs rightly, so it doesn't predict selectivities. Its 22 activation energies are 30 kJ/mol (51%) too low on average. No molecule tested an oxidation, fluoride's attack on Si, or any bond of Si or Ge but Si–O, and nothing tested HfO₂, ZrO₂, a low-k film or any III–V compound but AlN. For bonds of Ge, ωB97M-V rightly makes SiGe slower than Si in TMAH, but with a barrier 40 kJ/mol (46%) too high. That of Ge in H₂O₂ is 57 (83%) too high, which wrongly makes it slower than Si there, though it really etches far faster. In our own tests, three new searches in place of the one, with an earlier and less thorough way of following them up, moved 102 barriers by 4 kJ/mol (6%) on average, 13 of them by over 10, and by at most 26. Converging and vibrating the structures again in a triple-zeta basis on every atom moved 21 smaller cases' barriers by 1.2 kJ/mol (1.4%) on average, and by at most 4. The forces leave out the grid's response. Adding it, on a finer grid, moved 34 structures' free energies by 0.3 kJ/mol on average (0.4% of a typical barrier), and by at most 3.", "separate_reactants": {"about": "The zero of every level is the cluster alone at 1 mol/L, and the etchant together with its waters at 13.8 mol/L, which is pure water's 55.3 shared among such clusters, each in the continuum.", "cluster": {"centre": "Si2", "centre's_charge": 0.28, "centre's_neighbours": [{"atoms": "Si2–Ge3", "group": "GeH₃, which leaves", "length_ang": 2.39, "bond_order": 1.0, "charge": 0.23}, {"atoms": "Si2–Ge1", "group": "GeH₃", "length_ang": 2.391, "bond_order": 1.0, "charge": 0.23, "angle_from_the_leaving_atom": 111}, {"atoms": "Si2–H7", "group": "H", "length_ang": 1.488, "bond_order": 0.96, "charge": -0.12, "angle_from_the_leaving_atom": 110}, {"atoms": "Si2–H8", "group": "H", "length_ang": 1.488, "bond_order": 0.96, "charge": -0.12, "angle_from_the_leaving_atom": 109}], "highest_filled_eV": -9.557, "lowest_empty_eV": 1.316}, "etchant_with_its_waters": {"molecules": "4 H₂O", "highest_filled_eV": -11.552}}, "mechanism": "associative: the centre takes a new group, and the bond breaks afterwards", "lowest_path_found": [{"point": "the reactants' complex", "molecules": "Ge₂SiH₈ + 4 H₂O", "free_energy_at_25_C_kJ_per_mol": {"ωB97M-V": 19.2, "PBE0-D3(BJ)": 17.7, "r²SCAN-D4": 19.1, "LC-ωPBE-D3(BJ)": 17.5, "CCSD(T)": 22.8, "ωB97M-V in C-PCM": 34.8}, "energy_without_thermal_terms_by_ωB97M-V_kJ_per_mol": -24.3, "centre": "Si2", "centre's_charge": 0.28, "centre's_neighbours": [{"atoms": "Si2–Ge3", "group": "GeH₃, which leaves", "length_ang": 2.391, "bond_order": 1.0, "charge": 0.23}, {"atoms": "Si2–Ge1", "group": "GeH₃", "length_ang": 2.391, "bond_order": 1.0, "charge": 0.23, "angle_from_the_leaving_atom": 110}, {"atoms": "Si2–H11", "group": "H", "length_ang": 1.488, "bond_order": 0.96, "charge": -0.11, "angle_from_the_leaving_atom": 110}, {"atoms": "Si2–H12", "group": "H", "length_ang": 1.485, "bond_order": 0.96, "charge": -0.12, "angle_from_the_leaving_atom": 110}]}, {"point": "saddle 1", "what": "Between the two ends of its descents, Si2–O6 forms, H17 moves from O6 to O4 and H18 moves from O4 to O5.", "unstable_mode_per_cm": "399i", "that_mode_mostly_changes": ["O4–H18", "O5–H18"], "free_energy_at_25_C_kJ_per_mol": {"ωB97M-V": 111.5, "PBE0-D3(BJ)": 103.0, "r²SCAN-D4": 95.3, "LC-ωPBE-D3(BJ)": 116.6, "CCSD(T)": 124.1, "ωB97M-V in C-PCM": 116.3}, "energy_without_thermal_terms_by_ωB97M-V_kJ_per_mol": 72.1, "note": "By ωB97M-V, with the thermal terms, it lies under a neighbouring minimum, and so is no barrier from that side.", "centre": "Si2", "centre's_charge": 0.61, "centre's_neighbours": [{"atoms": "Si2–Ge3", "group": "GeH₃, which leaves", "length_ang": 2.394, "bond_order": 0.95, "charge": 0.17}, {"atoms": "Si2–Ge1", "group": "GeH₃", "length_ang": 2.619, "bond_order": 0.67, "charge": -0.05, "angle_from_the_leaving_atom": 89}, {"atoms": "Si2–O6", "group": "OH", "length_ang": 1.86, "bond_order": 0.41, "charge": -0.85, "hydrogen_bonds_accepted": 2, "angle_from_the_leaving_atom": 92}, {"atoms": "Si2–H11", "group": "H", "length_ang": 1.49, "bond_order": 0.9, "charge": -0.17, "angle_from_the_leaving_atom": 121}, {"atoms": "Si2–H12", "group": "H", "length_ang": 1.49, "bond_order": 0.9, "charge": -0.17, "angle_from_the_leaving_atom": 121}], "other_changing_bonds": [{"atoms": "O4–H17", "length_ang": 1.024, "bond_order": 0.66}, {"atoms": "O4–H18", "length_ang": 1.272, "bond_order": 0.36}, {"atoms": "O5–H18", "length_ang": 1.155, "bond_order": 0.47}, {"atoms": "O6–H17", "length_ang": 1.566, "bond_order": 0.18}]}, {"point": "intermediate 1", "what": "an adduct", "molecules": "Ge₂SiH₉O⁻ + H₃O⁺ + 2 H₂O", "free_energy_at_25_C_kJ_per_mol": {"ωB97M-V": 114.3, "PBE0-D3(BJ)": 106.5, "r²SCAN-D4": 99.5, "LC-ωPBE-D3(BJ)": 120.2, "CCSD(T)": 126.5, "ωB97M-V in C-PCM": 120.2}, "energy_without_thermal_terms_by_ωB97M-V_kJ_per_mol": 70.9, "centre": "Si2", "centre's_charge": 0.62, "centre's_neighbours": [{"atoms": "Si2–Ge3", "group": "GeH₃, which leaves", "length_ang": 2.394, "bond_order": 0.95, "charge": 0.16}, {"atoms": "Si2–Ge1", "group": "GeH₃", "length_ang": 2.63, "bond_order": 0.66, "charge": -0.06, "angle_from_the_leaving_atom": 89}, {"atoms": "Si2–O6", "group": "OH", "length_ang": 1.85, "bond_order": 0.42, "charge": -0.86, "hydrogen_bonds_accepted": 2, "angle_from_the_leaving_atom": 93}, {"atoms": "Si2–H11", "group": "H", "length_ang": 1.491, "bond_order": 0.9, "charge": -0.17, "angle_from_the_leaving_atom": 121}, {"atoms": "Si2–H12", "group": "H", "length_ang": 1.49, "bond_order": 0.9, "charge": -0.17, "angle_from_the_leaving_atom": 121}]}, {"point": "saddle 2", "what": "Between the two ends of its descents, Si2–Ge3 breaks.", "unstable_mode_per_cm": "84i", "that_mode_mostly_changes": ["Si2–Ge3"], "free_energy_at_25_C_kJ_per_mol": {"ωB97M-V": 115.2, "PBE0-D3(BJ)": 113.0, "r²SCAN-D4": 108.4, "LC-ωPBE-D3(BJ)": 126.6, "CCSD(T)": 131.0, "ωB97M-V in C-PCM": 130.0}, "energy_without_thermal_terms_by_ωB97M-V_kJ_per_mol": 72.8, "centre": "Si2", "centre's_charge": 0.75, "centre's_neighbours": [{"atoms": "Si2–Ge3", "group": "GeH₃, which leaves", "length_ang": 2.982, "bond_order": 0.37, "charge": -0.26}, {"atoms": "Si2–Ge1", "group": "GeH₃", "length_ang": 2.385, "bond_order": 0.96, "charge": 0.16, "angle_from_the_leaving_atom": 82}, {"atoms": "Si2–O7", "group": "OH", "length_ang": 1.748, "bond_order": 0.56, "charge": -0.89, "hydrogen_bonds_accepted": 1, "angle_from_the_leaving_atom": 175}, {"atoms": "Si2–H11", "group": "H", "length_ang": 1.476, "bond_order": 0.92, "charge": -0.16, "angle_from_the_leaving_atom": 80}, {"atoms": "Si2–H12", "group": "H", "length_ang": 1.482, "bond_order": 0.91, "charge": -0.15, "angle_from_the_leaving_atom": 77}]}, {"point": "intermediate 2", "what": "an intermediate with the bond broken and a new group on the centre", "molecules": "GeSiH₆O + GeH₃⁻ + H₃O⁺ + 2 H₂O", "free_energy_at_25_C_kJ_per_mol": {"ωB97M-V": 98.8, "PBE0-D3(BJ)": 97.3, "r²SCAN-D4": 91.2, "LC-ωPBE-D3(BJ)": 113.9, "CCSD(T)": 110.1, "ωB97M-V in C-PCM": 114.6}, "energy_without_thermal_terms_by_ωB97M-V_kJ_per_mol": 59.2, "centre": "Si2", "centre's_charge": 0.87, "centre's_neighbours": [{"atoms": "Si2–Ge3", "group": "GeH₃, which leaves", "length_ang": 4.123, "bond_order": 0, "charge": -0.35}, {"atoms": "Si2–Ge1", "group": "GeH₃", "length_ang": 2.393, "bond_order": 0.96, "charge": 0.17, "angle_from_the_leaving_atom": 81}, {"atoms": "Si2–O6", "group": "OH", "length_ang": 1.678, "bond_order": 0.72, "charge": -0.88, "hydrogen_bonds_accepted": 1, "angle_from_the_leaving_atom": 48}, {"atoms": "Si2–H11", "group": "H", "length_ang": 1.482, "bond_order": 0.93, "charge": -0.15, "angle_from_the_leaving_atom": 154}, {"atoms": "Si2–H12", "group": "H", "length_ang": 1.486, "bond_order": 0.92, "charge": -0.15, "angle_from_the_leaving_atom": 86}]}, {"point": "saddle 3", "what": "Between the two ends of its descents, H20 moves from O6 to Ge3 and H21 moves from O4 to O6.", "unstable_mode_per_cm": "1264i", "that_mode_mostly_changes": ["O6–H20", "Ge3–H20"], "free_energy_at_25_C_kJ_per_mol": {"ωB97M-V": 100.8, "PBE0-D3(BJ)": 92.9, "r²SCAN-D4": 81.4, "LC-ωPBE-D3(BJ)": 110.0, "CCSD(T)": 110.9, "ωB97M-V in C-PCM": 112.4}, "energy_without_thermal_terms_by_ωB97M-V_kJ_per_mol": 77.6, "centre": "Si2", "centre's_charge": 0.89, "centre's_neighbours": [{"atoms": "Si2–Ge3", "group": "GeH₃, which leaves", "length_ang": 4.095, "bond_order": 0, "charge": -0.12}, {"atoms": "Si2–Ge1", "group": "GeH₃", "length_ang": 2.398, "bond_order": 0.94, "charge": 0.17, "angle_from_the_leaving_atom": 105}, {"atoms": "Si2–O6", "group": "OH", "length_ang": 1.651, "bond_order": 0.78, "charge": -0.93, "hydrogen_bonds_accepted": 1, "angle_from_the_leaving_atom": 43}, {"atoms": "Si2–H11", "group": "H", "length_ang": 1.489, "bond_order": 0.91, "charge": -0.17, "angle_from_the_leaving_atom": 72}, {"atoms": "Si2–H12", "group": "H", "length_ang": 1.488, "bond_order": 0.91, "charge": -0.17, "angle_from_the_leaving_atom": 143}], "other_changing_bonds": [{"atoms": "Ge3–H20", "length_ang": 1.864, "bond_order": 0.53}, {"atoms": "O4–H21", "length_ang": 1.071, "bond_order": 0.57}, {"atoms": "O6–H20", "length_ang": 1.232, "bond_order": 0.4}, {"atoms": "O6–H21", "length_ang": 1.409, "bond_order": 0.26}], "other_imaginary_modes_counted_as_real_per_cm": ["62i", "12i"]}, {"point": "the products' complex", "molecules": "GeSiH₆O + GeH₄ + 3 H₂O", "free_energy_at_25_C_kJ_per_mol": {"ωB97M-V": -35.6, "PBE0-D3(BJ)": -21.0, "r²SCAN-D4": -31.0, "LC-ωPBE-D3(BJ)": -30.6, "CCSD(T)": -27.5, "ωB97M-V in C-PCM": -29.1}, "energy_without_thermal_terms_by_ωB97M-V_kJ_per_mol": -69.8, "centre": "Si2", "centre's_charge": 0.9, "centre's_neighbours": [{"atoms": "Si2–Ge3", "group": "GeH₄, which leaves", "length_ang": 4.432, "bond_order": 0, "charge": 0.38}, {"atoms": "Si2–Ge1", "group": "GeH₃", "length_ang": 2.396, "bond_order": 0.96, "charge": 0.17}, {"atoms": "Si2–O4", "group": "OH", "length_ang": 1.659, "bond_order": 0.76, "charge": -0.9, "hydrogen_bonds_accepted": 1}, {"atoms": "Si2–H11", "group": "H", "length_ang": 1.489, "bond_order": 0.9, "charge": -0.17}, {"atoms": "Si2–H12", "group": "H", "length_ang": 1.484, "bond_order": 0.92, "charge": -0.16}]}], "barrier": {"at_25_C_kJ_per_mol": {"ωB97M-V": 115.2, "PBE0-D3(BJ)": 113.0, "r²SCAN-D4": 108.4, "LC-ωPBE-D3(BJ)": 126.6, "CCSD(T)": 131.0, "ωB97M-V in C-PCM": 130.0}, "range_over_the_methods_kJ_per_mol": 22.6, "that_range_as_percent_of_ωB97M-V's_barrier": 20, "by_ωB97M-V_it_runs": "from the separate reactants to saddle 2", "its_parts_by_ωB97M-V_kJ_per_mol": {"energy_in_a_vacuum": 150.5, "the_continuum": -77.7, "zero_point_energy": -1.5, "thermal_enthalpy": -0.8, "minus_T_times_entropy": 44.7}, "the_same_rise_by_the_structures'_B3LYP-D4_kJ_per_mol": 128.4}, "rates": [{"celsius": 25, "barrier_by_ωB97M-V_kJ_per_mol": 115.2, "log10_of_the_rate_per_second_in_pure_water": {"ωB97M-V": -7.4, "PBE0-D3(BJ)": -7.0, "r²SCAN-D4": -6.2, "LC-ωPBE-D3(BJ)": -9.4, "CCSD(T)": -10.2, "ωB97M-V in C-PCM": -10.0}}, {"celsius": 80, "barrier_by_ωB97M-V_kJ_per_mol": 124.1, "log10_of_the_rate_per_second_in_pure_water": {"ωB97M-V": -5.5, "PBE0-D3(BJ)": -5.2, "r²SCAN-D4": -4.5, "LC-ωPBE-D3(BJ)": -7.2, "CCSD(T)": -7.8, "ωB97M-V in C-PCM": -7.7}}, {"celsius": 160, "barrier_by_ωB97M-V_kJ_per_mol": 137.2, "log10_of_the_rate_per_second_in_pure_water": {"ωB97M-V": -3.6, "PBE0-D3(BJ)": -3.3, "r²SCAN-D4": -2.8, "LC-ωPBE-D3(BJ)": -5.0, "CCSD(T)": -5.5, "ωB97M-V in C-PCM": -5.4}}], "another_path": {"mechanism": "direct: no adduct of the new group was found to lie on the path", "points": ["the reactants' complex", {"point": "held point 1", "what": "No lower saddle was found for this part, in which Si2–O4 forms, Si2–Ge3 breaks, H19 moves from O4 to O5 and H21 moves from O5 to O6. In its place this is the structure relaxed with Si2–Ge3 held apart, from which DFT falls to the bonded side when it's let go.", "force_left_on_that_bond_eV_per_ang": 0.1, "free_energy_at_25_C_kJ_per_mol": {"ωB97M-V": 119.2, "PBE0-D3(BJ)": 123.4, "r²SCAN-D4": 117.0, "LC-ωPBE-D3(BJ)": 138.4, "CCSD(T)": 134.6, "ωB97M-V in C-PCM": 136.4}, "energy_without_thermal_terms_by_ωB97M-V_kJ_per_mol": 79.4, "centre": "Si2", "centre's_charge": 0.86, "centre's_neighbours": [{"atoms": "Si2–Ge3", "group": "GeH₃, which leaves", "length_ang": 3.907, "bond_order": 0.06, "charge": -0.41}, {"atoms": "Si2–Ge1", "group": "GeH₃", "length_ang": 2.396, "bond_order": 0.96, "charge": 0.18, "angle_from_the_leaving_atom": 73}, {"atoms": "Si2–O4", "group": "OH", "length_ang": 1.689, "bond_order": 0.7, "charge": -0.87, "hydrogen_bonds_accepted": 1, "angle_from_the_leaving_atom": 163}, {"atoms": "Si2–H11", "group": "H", "length_ang": 1.484, "bond_order": 0.92, "charge": -0.15, "angle_from_the_leaving_atom": 85}, {"atoms": "Si2–H12", "group": "H", "length_ang": 1.476, "bond_order": 0.93, "charge": -0.15, "angle_from_the_leaving_atom": 62}]}, "intermediate 2", "saddle 3", "the products' complex"], "barrier_at_25_C_kJ_per_mol": {"ωB97M-V": 119.2, "PBE0-D3(BJ)": 123.4, "r²SCAN-D4": 117.0, "LC-ωPBE-D3(BJ)": 138.4, "CCSD(T)": 134.6, "ωB97M-V in C-PCM": 136.4}}, "net_reaction": {"about": "That bond's reaction with the neutral reagent, between separate molecules in the continuum with no explicit water, each at 1 mol/L but for water, which is pure. Against eight measured equilibria, ωB97M-V's net reactions are 28 kJ/mol (109%) too favourable for the four in which HF replaces a borate's OH, and 6 (47%) off on average for the rest.", "smiles": "O + [GeH3][SiH2][GeH3] >> O[SiH2][GeH3] + [GeH4]", "free_energy_at_25_C_kJ_per_mol": {"ωB97M-V": -59.7, "PBE0-D3(BJ)": -43.1, "r²SCAN-D4": -55.2, "LC-ωPBE-D3(BJ)": -50.8, "CCSD(T)": -54.7, "ωB97M-V in C-PCM": -63.8}, "energy_without_thermal_terms_by_ωB97M-V_kJ_per_mol": -42.2}, "starts_in_the_search": 9041, "series": ["Si–GeH₃, with H or GeH₃ on the centre, in which what changes is the number of GeH₃ groups on the centre", "Si(GeH₃)–GeH₃, with H or OH on the centre, in which what changes is the number of OH groups on the centre", "Si(GeH₃)–GeH₃, with H or F on the centre, in which what changes is the number of F groups on the centre", "MH₂ with two M′H₃ groups, one of which leaves, in which what changes is the elements M and M′", "SiH₂(GeH₃)–GeH₃ with each etchant"], "structures_ang": {"the separate cluster": ["Ge -1.961 -0.333 0.190", "Si 0.163 0.576 0.803", "Ge 1.845 -0.081 -0.761", "H -2.370 0.162 -1.212", "H -1.897 -1.874 0.157", "H -3.062 0.081 1.189", "H 0.534 0.108 2.167", "H 0.075 2.062 0.844", "H 1.973 -1.617 -0.805", "H 3.225 0.506 -0.394", "H 1.476 0.410 -2.177"], "the reactants' complex": ["Ge 1.395 1.881 1.456", "Si 0.699 1.515 -0.802", "Ge 2.061 -0.161 -1.828", "O -1.807 -0.140 2.062", "O 0.144 -1.873 1.186", "O -3.130 -0.476 -0.335", "O -1.159 -2.185 -1.209", "H 2.619 2.820 1.505", "H 1.792 0.546 2.119", "H 0.266 2.515 2.298", "H 0.802 2.785 -1.571", "H -0.724 1.089 -0.825", "H 2.398 -1.275 -0.817", "H 1.343 -0.810 -3.032", "H 3.389 0.447 -2.329", "H -2.451 -1.065 -0.748", "H -1.525 0.782 2.161", "H -0.472 -1.200 1.570", "H 1.002 -1.426 1.127", "H -2.328 -0.163 1.221", "H -3.105 0.338 -0.861", "H -0.589 -2.094 -0.404", "H -0.621 -1.849 -1.941"], "saddle 1": ["Ge 1.604 -2.050 -2.877", "Si 0.758 -0.076 -1.378", "Ge -0.108 -1.681 0.173", "O -2.259 1.480 0.495", "O -1.665 1.428 2.842", "O 0.181 1.357 -0.342", "O 0.837 1.426 2.272", "H 2.392 -1.557 -4.152", "H 0.557 -3.016 -3.553", "H 2.631 -3.102 -2.307", "H -0.048 0.357 -2.555", "H 2.179 0.369 -1.304", "H -1.067 -2.655 -0.555", "H -0.876 -1.146 1.410", "H 1.049 -2.553 0.719", "H -2.656 2.330 0.244", "H -1.324 1.455 0.078", "H -2.024 1.457 1.745", "H -0.643 1.387 2.745", "H 0.692 1.381 1.284", "H 0.434 2.214 -0.723", "H -1.948 0.587 3.239", "H 1.304 0.607 2.501"], "intermediate 1": ["Ge 2.020 -2.193 -2.511", "Si 0.871 -0.158 -1.305", "Ge 0.093 -1.665 0.384", "O -2.497 1.220 0.154", "O -1.965 1.620 2.557", "O 0.076 1.300 -0.490", "O 0.473 1.807 2.083", "H 2.801 -1.767 -3.816", "H 1.142 -3.368 -3.092", "H 3.144 -3.023 -1.779", "H 0.104 0.035 -2.569", "H 2.233 0.440 -1.223", "H -0.759 -2.786 -0.262", "H -0.758 -1.073 1.538", "H 1.298 -2.377 1.046", "H -1.548 1.217 -0.180", "H -2.837 0.325 -0.008", "H -2.293 1.444 1.562", "H -2.326 2.474 2.853", "H 0.423 1.602 1.099", "H 0.231 2.127 -0.976", "H -0.909 1.718 2.456", "H 0.983 1.083 2.479"], "saddle 2": ["Ge 1.007 1.509 -0.785", "Si 0.325 0.640 1.329", "Ge 2.688 -1.130 0.908", "O -1.954 -0.441 -1.813", "O -0.209 -2.174 -1.122", "O -3.037 0.806 0.027", "O -1.114 1.567 1.685", "H 0.071 2.645 -1.293", "H 1.038 0.439 -1.896", "H 2.427 2.115 -0.700", "H -0.340 -0.676 1.396", "H 1.208 0.987 2.469", "H 3.023 -1.937 2.240", "H 4.106 -0.426 0.750", "H 2.972 -2.331 -0.105", "H -1.497 0.210 -2.376", "H -1.244 -1.117 -1.488", "H -0.586 -2.860 -0.547", "H 0.549 -1.814 -0.620", "H -2.408 0.088 -0.988", "H -2.361 1.127 0.696", "H -1.011 2.531 1.716", "H -3.655 0.240 0.517"], "intermediate 2": ["Ge 1.706 -1.118 0.853", "Si 0.862 -1.498 -1.354", "Ge -2.723 -1.453 0.681", "O -0.915 1.672 1.550", "O 2.054 2.448 -1.166", "O -0.555 -0.635 -1.609", "O -0.451 1.879 -0.957", "H 1.972 0.384 1.094", "H 0.701 -1.594 1.921", "H 3.034 -1.876 1.069", "H 1.817 -1.007 -2.376", "H 0.613 -2.946 -1.572", "H -2.631 -0.382 1.879", "H -4.317 -1.515 0.698", "H -2.507 -2.712 1.636", "H -1.534 0.917 1.658", "H -0.088 1.372 1.963", "H 2.524 1.798 -0.617", "H 2.388 2.305 -2.066", "H -1.318 -0.923 -0.993", "H -0.523 0.919 -1.289", "H -0.646 1.829 0.056", "H 0.535 2.137 -1.059"], "saddle 3": ["Ge -0.020 1.859 -1.695", "Si -0.704 -0.409 -2.064", "Ge 1.889 -2.697 0.129", "O -1.089 -0.252 1.557", "O 1.363 0.546 1.936", "O -0.746 -1.287 -0.666", "O -2.727 1.752 1.283", "H 0.276 2.573 -3.034", "H -1.092 2.705 -0.969", "H 1.267 1.930 -0.843", "H 0.268 -1.036 -3.003", "H -2.041 -0.416 -2.717", "H 1.897 -4.105 0.837", "H 2.693 -1.868 1.217", "H 3.048 -2.913 -0.918", "H -2.743 2.358 2.042", "H -1.716 0.542 1.484", "H 1.558 1.175 1.220", "H 1.883 -0.249 1.708", "H 0.289 -1.898 -0.394", "H -1.005 -0.697 0.587", "H -2.390 2.286 0.544", "H -0.158 0.101 1.759"], "the products' complex": ["Ge 1.474 2.201 -1.330", "Si -0.892 2.141 -0.957", "Ge 1.401 -0.395 1.863", "O -1.468 0.592 -0.811", "O -2.279 -0.897 1.345", "O -0.220 -1.489 -1.886", "O -0.879 -3.027 0.287", "H 2.276 2.119 -0.016", "H 1.914 1.026 -2.230", "H 1.863 3.515 -2.042", "H -1.573 2.831 -2.088", "H -1.256 2.853 0.293", "H 1.568 -0.769 0.383", "H 2.748 0.100 2.422", "H 0.352 0.720 2.003", "H -0.370 -2.115 -1.131", "H -0.990 -0.154 -1.279", "H -2.015 -0.265 0.635", "H -1.840 -0.567 2.144", "H 0.729 -1.291 -1.864", "H 0.945 -1.632 2.659", "H -1.382 -2.312 0.750", "H -0.105 -3.186 0.849"], "held point 1": ["Ge -0.471 1.320 -1.897", "Si -0.599 1.711 0.463", "Ge 3.185 1.258 -0.396", "O -2.176 1.428 0.994", "O -2.717 -1.235 1.087", "O -0.491 -2.229 1.647", "O 1.188 -1.894 -0.195", "H -1.907 1.151 -2.452", "H 0.303 0.034 -2.249", "H 0.187 2.493 -2.649", "H -0.216 3.106 0.799", "H 0.187 0.753 1.265", "H 4.746 1.380 -0.026", "H 3.025 -0.124 0.435", "H 3.467 0.490 -1.778", "H -2.894 1.956 0.609", "H -3.021 -1.505 0.205", "H -0.596 -3.188 1.778", "H -2.615 -0.250 1.044", "H 0.202 -2.077 0.873", "H -1.432 -1.824 1.383", "H 0.762 -1.518 -0.985", "H 1.883 -1.237 0.044"]}, "run_times": ["search by a learned potential (OrbMol-v2) plus a model of solvation, 3 runs (11 to 23 atoms): 15 to 1,429 s each on 16 vCPUs (AMD EPYC, Intel Xeon).", "convergence of saddles, with the descents to their ends, by B3LYP-D4 in C-PCM water, in PySCF, 5 runs (23 atoms): 563 to 1,374 s each on 8 vCPUs (AMD EPYC, Intel Xeon).", "relaxation of the lowest candidates by B3LYP-D4 in C-PCM water, in PySCF, 4 runs (23 atoms): 330 to 611 s each on 8 vCPUs (AMD EPYC, Intel Xeon).", "vibrations by B3LYP-D4 in C-PCM water, in PySCF, 8 runs (23 atoms): 483 to 662 s each on 16 vCPUs (AMD EPYC, Intel Xeon).", "relaxation of the lowest candidates by B3LYP-D4 in C-PCM water, in PySCF, 5 runs (3 to 12 atoms): 17 to 133 s each on 4 vCPUs (AMD EPYC).", "vibrations by B3LYP-D4 in C-PCM water, in PySCF, 5 runs (3 to 12 atoms): 7 to 235 s each on 4 vCPUs (AMD EPYC, Intel Xeon).", "search by a learned potential (OrbMol-v2) plus a model of solvation, 3 runs (3 to 9 atoms): 10 to 30 s each on 4 vCPUs (AMD EPYC).", "def2-TZVPD single points in PySCF, in four functionals in SMD water, and in ωB97M-V also in C-PCM and a vacuum, 13 runs (3 to 23 atoms): 18 to 590 s each on 4 vCPUs (AMD EPYC, Intel Xeon)."]}